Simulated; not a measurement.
{"formula": "Ta5Nb6Sb", "space_group": "Immm", "property": "Mössbauer parameters", "of": {"nucleus": "121Sb"}, "method": {"name": "r²SCAN", "program": "dft", "known_error": "In our tests its isomer shifts missed 16 measured ones by 0.5 mm/s on average, and its quadrupole couplings missed 83 measured ones of various elements, three of them Sb's, by 10% in the median."}, "notes": ["The parameters are for atoms at rest. Velocities are for the γ ray of 37.13 keV. The coupling is eQVzz, for the ground level's tabulated quadrupole moment Q of −543 mb (Stone, IAEA, INDC(NDS)-0833, 2021).", "The isomer shift is against InSb, from the density at the nucleus by a straight line that is fitted to the measured shifts of 16 sites. In our tests that line put InSb itself at +0.47 mm/s, and not at zero. How well it ranks similar crystals hasn't been tested.", "Spin–orbit coupling is left out, which can move the gradients at and beside Ta and Sb. In our tests it moved some heavy elements' by next to nothing, and Bi's in Bi₂Se₃ by over half."], "structure": {"cell": {"a": 4.671, "b": 6.665, "c": 14.062}, "sites": [["Ta", "2a", 0, 0, 0], ["Ta", "4i", 0, 0, 0.3376], ["Ta", "4j", 0.5, 0, 0.1686], ["Nb", "4h", 0, 0.2647, 0.5], ["Nb", "8l", 0, 0.2445, 0.1696], ["Sb", "2d", 0.5, 0, 0.5]], "relaxed_in": "r²SCAN", "starting_structure": "a calculated one from the Alexandria database"}, "values": {"sites": {"Sb": {"isomer_shift_mm_per_s": 2.7, "quadrupole_coupling_mm_per_s": -1.38, "Vzz_1e21_V_per_m2": 3.16, "asymmetry": 0.67, "Vzz_axis": "along b"}}}, "ground_state": {"method": "r²SCAN", "program": "dft", "energy_above_hull_meV_per_atom": 86, "magnetic_order": "none"}, "notes_on_the_results": {"notes": ["By Löwdin's projections, Sb's valence shell holds 1.41 s and 3.49 p electrons, of which the p orbital along the axis of Vzz holds 1.14 electrons, and the two across it 1.18 each on average. These counts move charge from anions to cations, so they compare only between sites with like neighbours, and to about 0.03 electron. In our tests an imbalance of under 0.2 electron followed the gradient poorly. In a few test crystals an s electron was worth about −19 mm/s of shift, and a p electron +1."]}, "run_times": {"this_property": ["r²SCAN single point with electric field gradients, 2 runs (12 atoms): 6 s (432 k-points) and 23 s (960 k-points) on 16 vCPUs.", "r²SCAN single point (12 atoms, 432 k-points): 19 s on 16 vCPUs (Intel Xeon).", "Together these used 13 vCPU-minutes."]}}